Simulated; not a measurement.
{"formula": "Cu2HgSnS4", "space_group": "I-42m", "property": "dilute substitutional solute", "of": {"solute": "Si"}, "method": {"name": "r²SCAN supercell, relaxed in a fixed cell and corrected for its strain", "program": "dft", "known_error": "In pure non-magnetic metals, plain r²SCAN missed 22 measured heats of solution by 0.13 eV on average and up to 0.5, 32 changes of volume by 0.6 Å³ and up to 3.8, with transition metals' the worst, and 18 bindings with a vacancy by 0.07 eV and up to 0.2, and all three heats at saturation were 0.3 to 0.7 eV too high; no compound was checked."}, "notes": ["One atom of Si took the place of one of Sn or Hg or Cu or S in a supercell of 48 atoms that repeats every 10.4 Å, and the atoms were relaxed in the fixed cell. Each of four unlike sites was calculated.", "The values leave out spin–orbit coupling.", "The remaining notes are on the crystal's structure and ground state.", "r²SCAN puts Cu's and Ag's filled d levels too high, so such a compound's gap is typically 0.6 to 1.1 eV too narrow, and can close."], "caution": "Some of these results are doubtful; see the notes after them.", "values": {"replaces": "Sn", "heat_of_solution_from_its_element_eV": -1.18, "chemical_potential_of_the_replaced_atom_for_that_heat_from_its_element_eV": -0.51, "heat_of_solution_at_saturation_eV": 0.16, "change_of_volume_Å3_per_solute_atom": -16.4}, "structure": {"cell": {"a": 5.587, "c": 10.934}, "sites": [["Cu", "4d", 0, 0.5, 0.25], ["Hg", "2a", 0, 0, 0], ["Sn", "2b", 0, 0, 0.5], ["S", "8i", 0.2399, 0.2399, 0.3588]], "relaxed_in": "r²SCAN", "starting_structure": "a calculated one from the Materials Project"}, "ground_state": {"method": "r²SCAN", "program": "dft", "energy_above_hull_meV_per_atom": 6, "magnetic_order": "none"}, "notes_on_the_results": {"notes": ["Its heat of solution on Sn is −1.18 eV, counted from Si (space group Fd-3m), so dissolving it gives off heat. That is for the growth of the host that favours the solute most, with a chemical potential, counted from the element at 0 K, of −0.51 eV for Sn, in equilibrium with elemental Hg, solid HgS from the Materials Project and solid SnS₂ from the Materials Project. The heat would be 0.87 eV on Hg, 1.49 eV on Cu and 1.72 eV on S, in the growth that favours each. At saturation the heat on Sn is 0.16 eV, with chemical potentials, counted from the elements at 0 K, of −1.34 eV for Si and −0.51 eV for Sn, in equilibrium with elemental Hg, solid HgS from the Materials Project, solid SnS₂ from the Materials Project and solid SnSiS₃ (structure by analogy). That heat depends on how stable solid SnSiS₃ really is, for which only a predicted structure was used. The higher the heat at saturation, the less dissolves.", "With the Si on Sn, relaxing moves the nearest atoms: 4 S by 0.27 Å inwards. The Si stays on the site, and as nearest neighbours has 4 S at 2.18 Å. By the cell's stress and the host's bulk modulus, each atom of Si would shrink the crystal by 16.4 Å³, or 77% of a mean atom's volume. For the fixed cell's strain, 0.04 eV has been taken off its energy there. For a large misfit, larger cells changed the heats by up to 0.2 eV in our three tests, and may change them by more. This state has no moments, and no run started with one on the solute.", "On Hg the Si would change the volume by −1.0 Å³, and has 4 S at 2.09 to 2.23 Å. On Cu it would change the volume by +5.6 Å³, and has 4 S at 2.05 to 2.21 Å. On S it would change the volume by +4.1 Å³, and has 2 Cu at 2.33 Å, 1 Hg at 2.43 Å and 1 Sn at 2.59 Å.", "No site between the atoms was calculated. Each cell was relaxed again after the Si had been pushed 0.3 Å off its place, so that no symmetry could hold it. That gained no more than 0.02 eV. A lower form may still have been missed. Zero-point motion and the entropy of vibrations are left out.", "Only the neutral solute was calculated. The host's bands only touch or overlap slightly, so the real crystal may have a gap, and a charged solute may then cost less."]}, "run_times": {"this_property": ["Choice of a supercell: 4 s on 16 vCPUs (AMD EPYC).", "r²SCAN single point (8 atoms, 1,050 k-points): 28 s on 16 vCPUs (AMD EPYC).", "r²SCAN single point, 10 runs: from 32 s (8 atoms, 1,050 k-points) to 8.3 min (48 atoms, 175 k-points, spin-polarised) on 16 vCPUs (AMD EPYC), summing to 27 min.", "r²SCAN relaxation in a fixed cell, 13 runs (48 atoms, 3×3×3 k-mesh): from 67 s (5 steps) to 4.5 min (17 steps) on 16 vCPUs (AMD EPYC), summing to 28 min.", "Together these used 15 vCPU-hours.", "Its runs, timed or not, include those on the perfect crystal, but not any shared ones behind its elements' energies and its competing phases."]}}